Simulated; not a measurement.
{"formula": "BiHg4S2Cl5", "space_group": "P2_1", "property": "orbital make-up of the electronic states", "method": {"name": "r²SCAN+rVV10, with Löwdin's projections of the states", "program": "our DFT code", "known_error": "In our tests on 61 crystals, our DFT code and VASP agreed within 0.05 eV on a centre and 1 point on a share nine times in ten, but another choice of orbitals often changes a share by 10 to 60% of itself, and typically moves a centre by 0.1 eV, or by 0.3 for an early metal's d and 0.7 for a metal's p."}, "notes": ["Our DFT code projects the states on free atoms' orbitals, made orthogonal by Löwdin's method, and our own script averages over energy, so counts and shares are approximate.", "A shell's centre is the mean energy of the middle 80% of its filled states, over all its element's atoms, and its marks are the means around their 10% and 90% points. Its count includes its share of the bonds, so a formally empty shell has one too.", "Energies are from the valence-band top, and states are counted down to −17 eV. A shell may have gaps between its marks, so its centre is a mean and needn't be a level. Weight in a distant band can pull a mark far out, and the centre too.", "The shares of the highest filled and the lowest empty state are means over any states that are degenerate with them. Those within 0.3 eV can differ, since a flatter band nearby can outweigh that state.", "The rest of the states lies in shells that aren't named, such as most elements' outer s, or in no orbital, as between the atoms. At the lowest empty state it is so large that the named shells are a poor description. Most metals' empty p shells aren't projected on, so their neighbours' counts and shares take in part of that weight.", "These states are calculated without spin–orbit coupling, which would split Bi 6p and Hg 5d.", "The remaining notes are on the crystal's structure and ground state.", "Without spin–orbit coupling, the gap in r²SCAN+rVV10 of a compound of Pb, Bi or Po can be far wider than the real one, as it is in PbTe and Bi₂Te₃.", "With spin–orbit coupling a gap in r²SCAN+rVV10 is usually too narrow, so it needn't be nearer the real one than the gap without."], "caution": "The crystal's structure or ground state is in some doubt; see the notes after the results.", "structure": {"cell": {"a": 7.999, "b": 10.413, "c": 8.72, "beta": 112.01}, "sites": [["Bi", "2a", 0.0024, 0, 0.0097], ["Hg", "2a", -0.0009, 0.2462, 0.5245], ["Hg", "2a", 0.3118, 0.0002, 0.5176], ["Hg", "2a", 0.4259, 0.748, 0.8246], ["Hg", "2a", 0.4497, 0.2402, 0.8572], ["S", "2a", 0.3107, 0.7686, 0.518], ["S", "2a", 0.3044, 0.2293, 0.5517], ["Cl", "2a", 0.0225, 0.2504, 0.9244], ["Cl", "2a", 0.0913, 0.9557, 0.7512], ["Cl", "2a", 0.1068, 0.5256, 0.7269], ["Cl", "2a", 0.3416, 0.4968, 0.1911], ["Cl", "2a", 0.3646, -0.0004, 0.2046]], "relaxed_in": "r²SCAN+rVV10", "starting_structure": "a calculated one from the Materials Project"}, "values": {"filled_shells": {"Bi 6s": {"electrons_per_atom": 2.0, "centre_eV": -9.17, "lower_mark_eV": -13.6, "upper_mark_eV": -1.4}, "Bi 6p": {"electrons_per_atom": 1.8, "centre_eV": null, "lower_mark_eV": null, "upper_mark_eV": -2.4}, "Hg 5d": {"electrons_per_atom": 9.9, "centre_eV": -5.49, "lower_mark_eV": -6.6, "upper_mark_eV": -4.4}, "S 3p": {"electrons_per_atom": 4.8, "centre_eV": -2.21, "lower_mark_eV": null, "upper_mark_eV": -0.5}, "Cl 3p": {"electrons_per_atom": 5.6, "centre_eV": -1.91, "lower_mark_eV": -3.9, "upper_mark_eV": -0.7}}, "shares_within_0.3_eV_of_the_valence_band_top_percent": {"Cl 3p": 35, "S 3p": 31, "Hg 5d": 3, "Bi 6s": 3, "the rest": 28}, "shares_within_0.3_eV_of_the_conduction_band_bottom_percent": {"Bi 6p": 49, "Cl 3p": 10, "S 3p": 9, "Hg 5d": 2, "the rest": 30}, "shares_of_the_highest_filled_state_percent": {"S 3p": 39, "Cl 3p": 25, "Hg 5d": 3, "Bi 6s": 1, "the rest": 32}, "shares_of_the_lowest_empty_state_percent": {"Bi 6p": 25, "S 3p": 17, "Cl 3p": 5, "Hg 5d": 5, "the rest": 48}}, "ground_state": {"method": "r²SCAN+rVV10", "program": "our DFT code", "energy_above_hull_meV_per_atom": 0, "magnetic_order": "none"}, "notes_on_the_results": {"notes": ["Part of Bi 6p lies far down, among the s bands, which pull its lower mark down to −14.4 eV, and can pull its centre too, which comes out at −5.16 eV, so neither is given as a value.", "Part of S 3p lies far down, among the s bands, which pull its lower mark down to −6.2 eV, so that isn't given as a value.", "The remaining notes are on the crystal's structure and ground state.", "The ground state's band edges weren't searched for again with spin–orbit coupling, so its gap with that may be too wide."]}, "run_times": {"this_property": ["Our DFT code, r²SCAN+rVV10 single point with density of states (24 atoms, 36 k-points, 336-point k-mesh for the density of states): 4.3 min on 16 vCPUs (AMD EPYC)."]}}